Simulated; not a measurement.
{"formula": "RbTiSn2Cl8", "space_group": "P-1", "property": "effective masses", "method": {"name": "r²SCAN+U+rVV10 without spin–orbit coupling or phonons, as the bare bands' conductivity masses, averaged over each edge's carriers at 300 K", "program": "The DFT code and BoltzTraP2 26.3.1"}, "notes": ["A carrier's mass is the harmonic mean over directions.", "The distance to the next band is the least at one k-point, among the states within 0.1 eV of the edge.", "A density-of-states mass is that of one band with both spins which would hold as many carriers.", "The moments are held in their order, which a real crystal may have lost at 300 K. Another order, even of nearly the same energy, can halve or double a heavy mass.", "These masses can depend strongly on the U, and with the same U two codes differed by a quarter in one of our tests. Real carriers in such a crystal may hop as small polarons, which are left out.", "Coordinates of k are in the reciprocal axes of the conventional cell.", "The remaining notes are on the crystal's structure and ground state.", "In our tests on five chlorides and bromides, the gap in r²SCAN with a U was up to 1.5 eV too narrow.", "r²SCAN+U+rVV10 can choose the wrong magnetic order, or give one to a crystal that really has none.", "A U can give moments to a compound with one d electron that really has none, as it does the metal SrVO₃, and VO₂, whose ions really pair."], "caution": "Some of these results are doubtful; see the notes after them.", "values": {"electron_mass_mₑ": 21, "electron_masses_by_direction_mₑ": {"at 21° from [011]": 14, "at 9° from [11−1]": 20, "at 26° from [1−11]": 42}, "electron_density_of_states_mass_mₑ": 10, "effective_density_of_conduction_states_at_300_K_per_cm3": 8.1e+20, "conduction_bottom_at": "zone-boundary point k = (0, 0.5, 0)", "distance_to_the_next_conduction_band_of_its_spin_eV": 0.02, "distance_to_the_conduction_bottom_of_the_other_spin_eV": 0.45, "hole_mass_mₑ": 3.5, "hole_masses_by_direction_mₑ": {"at 12° from [1−11]": 1.9, "at 9° from [11−1]": 3.4, "at 14° from [011]": 27}, "hole_density_of_states_mass_mₑ": 3.4, "effective_density_of_valence_states_at_300_K_per_cm3": 1.6e+20, "valence_top_at": "zone-boundary point k = (0.5, 0.5, 0)", "distance_to_the_next_valence_band_of_its_spin_eV": 0.86, "distance_to_the_valence_top_of_the_other_spin_eV": 0.89}, "structure": {"cell": {"a": 6.493, "b": 6.519, "c": 8.384, "alpha": 69.83, "beta": 86.14, "gamma": 86.1}, "sites": [["Rb", "1a", 0, 0, 0], ["Ti", "1b", 0, 0, 0.5], ["Sn", "2i", 0.48, 0.3547, 0.2689], ["Cl", "2i", 0.0814, 0.3154, 0.2322], ["Cl", "2i", 0.2009, 0.7574, 0.3927], ["Cl", "2i", 0.2996, 0.0791, 0.6275], ["Cl", "2i", 0.4645, 0.7502, 0.0057]], "relaxed_in": "r²SCAN+U+rVV10 (U = 1.4 eV on Ti)", "starting_structure": "a calculated one from the Alexandria database"}, "ground_state": {"method": "r²SCAN+U+rVV10", "program": "dft", "energy_above_hull_meV_per_atom": 29, "magnetic_order": "ferromagnetic", "kind_of_order_is_decided_in_this_method": false}, "notes_on_the_results": {"notes": ["HSE06 puts the conduction bottom at zone-boundary point k = (0.5, 0, 0.5), so the electrons' masses may differ from these.", "The remaining notes are on the crystal's structure and ground state.", "The crystal's relaxation moved far from the starting structure.", "The magnetic order is undecided, since the lowest states are too close to rank with confidence."], "on_the_method": {"known_error": "We have no test on magnets or on bands as narrow as its electrons' and holes', whose masses depend strongly on the functional and the U, and whose real carriers often hop as small polarons."}}, "run_times": {"this_property": ["r²SCAN+U+rVV10 single point with band energies, 5 runs (12 atoms, 120 k-points, spin-polarised): from 28 s (bands at 1 k-point) to 76 s (bands at 303 k-points) on 16 vCPUs, summing to 4.5 min.", "BoltzTraP2, band interpolation and Boltzmann transport (12 atoms, 4 bands, 367 irreducible k-points): 3 s on 4 vCPUs (AMD EPYC).", "Together these used 73 vCPU-minutes."]}}